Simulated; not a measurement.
{"step": "AlH(Me-amd)* → Al(Me-amd)* + H*", "abbreviations": {"Me-amd": "N,N'-dimethylacetamidinate, C4H9N2"}, "face": "NiAl(110)", "about": "Part of a network of reactions for the thermal atomic layer deposition of NiAl on itself. The slab was cut from the crystal at rev-vdW-DF2's lattice (a = 2.881 Å), and is 6.2 Å thick, with its lowest 50% of atoms held and Al and Ni outermost. In rev-vdW-DF2 it had the lowest surface energy of 8 endings of 5 low-index faces that aren't polar, each in its smallest cell, at chemical potentials midway between those of the film's equilibria with its two neighbouring solids. In rev-vdW-DF2's tests of this slab with Cl, CO and an adatom, a finer k-mesh than the energies' moved an energy of adsorption by up to 0.02 eV (1.2%), a wider cell (where the site was the same) by 0.01 eV (1.1%), and more held layers by 0.04 eV (2.9%), where the percentages are of those energies' mean size.", "method": "Plane-wave PAW DFT in our DFT code. rev-vdW-DF2 made the structures and vibrations, from starts that learned potentials proposed, and r²SCAN+rVV10, optB88-vdW and RPBE are single points on those structures. optB88-vdW is close kin to rev-vdW-DF2, so their agreement shows little, and RPBE has no dispersion, so it binds large fragments too weakly. A star marks what is adsorbed. Each fragment is alone in its cell on a clean face, where a film that grows is crowded and rough. Energies are electronic, with no zero-point energy unless they say so. The slab is Al32Ni32, with its lowest 32 atoms held, in a cell of 0.94 nm² by 25 Å, with a dipole correction. Its k-mesh is 2×2 shifted for structures and 3×3 for energies, which are extrapolated from a Gaussian smearing of 0.2 eV. Each energy had a search for lower electronic states. rev-vdW-DF2's also tested for a magnet, and the other methods have spin only where it found one. Wavenumbers are with the slab held still, so by the reduced mass the stretch of a bond to one of its atoms is too low, by up to about half where that atom is much the lighter. Reactants and products are each at their lowest found, and apart, from runs that aren't among those timed here. Atoms count as bonded within 1.22 times the sum of their covalent radii plus 0.1 Å, and hollows of different stacking aren't told apart.", "search": "The learned potential PET-MAD began 18 scans and 40 guesses with the bonds half made, and refined the lowest, which it also tried at 24 other places. Another learned potential climbed from 32 copies of the lowest tops. DFT tried 2 of the lowest paths, and a lower one may exist. Moves between sites and conformers are taken to be faster than the step. One calculator jumped between all these structures, which is the likely cause of any warning on its trajectory's energy.", "known_errors": ["Against 15 barriers of small molecules on Ru, Rh, Ir and NiAl, derived from measurements (three are those of functionals that match molecular beams, one of them RPBE), the mean absolute error was 0.41 eV (46% of the mean size) in rev-vdW-DF2, 0.50 (55%) in r²SCAN+rVV10, 0.35 (39%) in optB88-vdW and 0.16 (18%) in RPBE. On average rev-vdW-DF2 put the 7 from the gas 0.56 eV (77%) too low, the 5 splittings on the surface 0.29 eV (31%) too low and the 3 recombinations 0.28 eV (22%) too high. In rev-vdW-DF2, 29 differences between them of over 0.2 eV (0.87 on average) were 58% off, and 86% had the right sign. So rev-vdW-DF2 missed our pass mark (0.2 eV and 25%, with differences under 50% off and 85% right in sign). RPBE met it. Trends between faces are barely tested. No measured case had a halogen, a precursor or a large ligand, or was on Mo or a silicide.", "In all 26 whole reactions that were checked against tabulated enthalpies (of metal halides, carbonyls and RuO₄), all four methods put the way from the gaseous precursor to the film too far uphill, by a mean 1.6 to 1.9 eV a molecule (47% to 57% of the mean size). Their spread doesn't show this error, and how it's shared among the steps is unknown.", "A random 162 steps were searched again on PET-MAD alone, about three times as hard and from another seed. In rev-vdW-DF2 its top was over 0.1 eV lower (about 14% of a typical barrier) in 24, and that much higher in 11. Only 10 of the lower ones were converged saddles that lead to the products, and those were at most 0.5 eV lower.", "As a test of the program alone, VASP made r²SCAN+rVV10 single points on the same structures for 1099 steps of smaller fragments without spin. Its barriers differed from our DFT code's by a mean 0.004 eV (0.6% of their mean size), and by at most 0.03."], "outcome": "The top is a saddle that was converged on DFT's forces, with a negative curvature along its mode. DFT relaxations from its two sides gave the structures before and after it. Those could stop at 0.05 eV/Å, so either may be a shelf and no true minimum.", "top_above_the_reactants_eV": {"rev-vdW-DF2": 0.13, "r²SCAN+rVV10": 0.12, "optB88-vdW": 0.16, "RPBE": 0.13, "range": "0.04 eV, 30% of their mean size (0.04 eV without RPBE)"}, "reaction_energy_eV": {"rev-vdW-DF2": -0.08, "r²SCAN+rVV10": -0.13, "optB88-vdW": -0.04, "RPBE": -0.09, "range": "0.09 eV, of values near zero (0.09 eV without RPBE)", "signs": "agree"}, "rates": {"about": "By transition-state theory, at kT/h over the highest in free energy of the top and the two sides, with no tunnelling, diffusion or count of equivalent paths. Where two fragments meet, a constant is per site, and is to be multiplied by both coverages. The adsorbate's atoms vibrate harmonically on a rigid slab, with imaginary modes and those under 50 cm⁻¹ raised to that, which understates the entropy of what is loosely bound.", "°C": [200, 300, 400], "forward": {"rev-vdW-DF2_zero_point_change_to_the_top_eV": -0.05, "rev-vdW-DF2_prefactor_over_the_top_at_300_°C_per_s": "1.0e+13", "log10_rate_constant_per_s": {"rev-vdW-DF2": [12.1, 12.3, 12.5], "r²SCAN+rVV10": [12.3, 12.4, 12.6], "optB88-vdW": [11.8, 12.1, 12.3], "RPBE": [12.2, 12.4, 12.5], "range": [0.5, 0.3, 0.3], "range_without_RPBE": [0.5, 0.3, 0.3]}}, "backward": {"rev-vdW-DF2_zero_point_change_to_the_top_eV": -0.03, "rev-vdW-DF2_prefactor_over_the_top_at_300_°C_per_s": "9.8e+12", "log10_rate_constant_per_s": {"rev-vdW-DF2": [11.0, 11.4, 11.7], "r²SCAN+rVV10": [10.6, 11.1, 11.4], "optB88-vdW": [11.1, 11.5, 11.8], "RPBE": [11.0, 11.4, 11.7], "range": [0.5, 0.4, 0.4], "range_without_RPBE": [0.5, 0.4, 0.4]}}}, "in_rev-vdW-DF2": {"apart": {"AlH(Me-amd)*": "Al to 2 Al and 2 Ni; H to 1 Ni", "Al(Me-amd)*": "Al to 2 Al and 2 Ni", "H*": "H to 1 Al and 2 Ni"}, "along_the_path": {"before": {"eV_against_the_top_on_the_structures_mesh": -0.13, "parting_Al1–H17_Å": 1.85, "bonded": "Al to 2 Al and 2 Ni; H to 1 Ni"}, "top": {"eV_against_the_top_on_the_structures_mesh": 0.0, "parting_Al1–H17_Å": 2.54, "bonded": "Al to 2 Al and 2 Ni; H to 1 Ni"}, "after": {"eV_against_the_top_on_the_structures_mesh": -0.12, "parting_Al1–H17_Å": 3.13, "bonded": "Al to 2 Al and 2 Ni; H to 2 Ni"}}, "at_the_top": {"bonds_to_the_slab_Å": {"Al1–Ni(s)": [2.36, 2.4], "Al1–Al(s)": [2.85, 2.88], "H17–Ni(s)": [1.56]}, "own_bonds_Å": {"Al1–N6": 1.93, "C2–N6": 1.45, "Al1–C7": 2.35, "N6–C7": 1.34, "C7–C8": 1.5, "Al1–N12": 1.93, "C7–N12": 1.34, "N12–C13": 1.45}, "bader_charge_e": 0.65, "bader_charges_e": {"Al1": 1.89, "C2": 0.37, "N6": -1.37, "C7": 0.98, "C8": 0.02, "N12": -1.37, "C13": 0.37}, "work_function_eV": {"clean": 4.89, "with_it": 3.09}, "d_band_centre_of_the_bonded_atoms_when_clean_eV": -1.53, "largest_move_of_a_slab_atom_Å": 0.16, "wavenumbers_cm-1": "374i 37i 32 39 45 88 91 100 115 131 149 188 209 259 278 321 409 504 552 578 586 797 933 1009 1064 1087 1106 1127 1140 1254 1347 1385 1404 1416 1427 1442 1442 1445 1447 1497 1511 1581 2892 2896 2941 2942 2949 2997 2997 3016 3051", "structure_Å": "Al1 0.00 0.00 1.84; C2 2.29 -0.87 3.93; H3 2.91 -1.17 3.07; H4 2.18 -1.75 4.58; H5 2.85 -0.09 4.48; N6 1.02 -0.39 3.44; C7 0.06 0.16 4.19; C8 0.11 0.30 5.68; H9 0.51 1.29 5.95; H10 0.76 -0.47 6.12; H11 -0.90 0.22 6.11; N12 -0.95 0.59 3.42; C13 -2.17 1.18 3.90; H14 -1.99 2.08 4.51; H15 -2.77 0.47 4.50; H16 -2.78 1.48 3.04; H17 0.98 2.24 1.16; Al(s) -1.72 1.25 -0.09; Al(s) 1.75 -1.18 -0.07; Ni(s) 0.84 1.24 -0.03; Ni(s) -0.77 -1.09 -0.10"}}, "run_times": ["a search for a fragment's poses with the learned potential PET-MAD (81 atoms): 625 s on 16 vCPUs (AMD EPYC).", "a search for a step's saddles with the learned potential PET-MAD (81 atoms): 1,435 s on 16 vCPUs (AMD EPYC).", "rev-vdW-DF2 search for a saddle and its ends in our DFT code, with the learned potential PET-MAD choosing the steps, 2 runs (81 atoms): 361 to 394 s each on 16 vCPUs (AMD EPYC).", "rev-vdW-DF2 relaxation of a slab in our DFT code (64 atoms): 23 s on 16 vCPUs (AMD EPYC).", "rev-vdW-DF2 single point on a slab in our DFT code, with a search for lower electronic states, 3 runs (64 to 81 atoms): 12 to 254 s each on 16 vCPUs (AMD EPYC).", "r²SCAN+rVV10 single point on a slab in our DFT code, with a search for lower electronic states, 2 runs (64 to 81 atoms): 68 to 172 s each on 16 vCPUs (AMD EPYC).", "optB88-vdW single point on a slab in our DFT code, with a search for lower electronic states, 2 runs (64 to 81 atoms): 25 to 49 s each on 16 vCPUs (AMD EPYC).", "RPBE single point on a slab in our DFT code, with a search for lower electronic states, 2 runs (64 to 81 atoms): 17 to 39 s each on 16 vCPUs (AMD EPYC).", "searches for saddles and their ends with a learned potential, and not DFT (81 atoms): 30 s on one shared H100.", "rev-vdW-DF2 force constants of an adsorbate by finite differences in our DFT code, 3 runs (81 atoms): 422 to 464 s each on 16 vCPUs (AMD EPYC)."]}